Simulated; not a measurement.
{"material": "amorphous SiO₂/largely crystalline HfO₂ with an oxide layer of 75% Ce and 25% Nb", "family": "dipole layers between amorphous silica and largely crystalline hafnia", "design": {"dopant": "Nb", "codopant": "Ce", "share": 75}, "added_cations_1e14_per_cm2": {"Ce": 5.44, "Nb": 1.81}, "method": "Learned potentials made this structure. NEP89 quenched the two films, and PET-MAD relaxed them, and then, with every mass set to 25 u, melted the middle of the stack at 5000 K, held it at 3200 K for 4.5 ps, cooled it to 1400 K in 9 ps and then to 100 K, and relaxed it. r²SCAN at 500 eV (PAW, Γ point, dipole correction) then relaxed it for up to 12 steps, towards 0.12 eV/Å. Atoms tagged 0 stayed where the potentials put them, and those tagged 2 moved as one body. The undoped stacks' and crystalline oxides' values were calculated beforehand in the DFT code, with the same PAW files. A threshold shift is the vacuum step of a blank, which is the same stack with a layer of HfO₂, less this stack's.", "check_against_measurements": "This method missed its check: for six elements, differences between mean shifts were 0.32 V off, where 0.25 was allowed and predicting no change gives 0.44. That supports a large change's direction, and not its size. The other quantities are unchecked. No measured shift was compared for Ce. No measured shift was compared for Nb.", "limits": "There is no silicon channel, gate metal or fixed charge, and the layer was put at the interface by hand. The potentials have no explicit long-range electrostatics. PET-MAD's energies favour large dipoles more than r²SCAN's do, so it probably exaggerates differences between layers. The slab's free faces can set its gap. The melt's height is fixed by an assumed volume for each oxide, which the added thickness mostly repeats.", "note": "This is one small glass. Its step scatters from glass to glass by 0.6 to 1.2 V, depending on the layer, so only the mean of many is a prediction. A state's shares are as the DFT code divides it among the atoms, and another division would give other shares.", "zero_of_the_shifts": "The blank only adds HfO₂ to HfO₂, which should shift nothing, yet its vacuum step lies 0.26 ± 0.05 V from that of the stack with no layer, for an unknown cause. So the zero of these shifts is unsure by about that much, and those from the blank were mostly more negative than the measured ones.", "threshold_shift_of_all_cells_V": {"mean": -0.548, "standard_error": 0.058, "cells": 121, "mean_from_the_stack_with_no_layer": -0.285}, "r2SCAN": {"vacuum_step_hafnia_less_silica_eV": -1.172, "slab_gap_eV": 1.554, "highest_filled_state_shares": {"O": 0.91, "Si": 0.0, "Hf": 0.03, "Ce": 0.06, "Nb": 0.0}, "lowest_empty_state_shares": {"O": 0.04, "Si": 0.0, "Hf": 0.0, "Ce": 0.96, "Nb": 0.0}, "threshold_shift_V": -0.683, "largest_force_left_eV_per_angstrom": 0.113, "dopants": {"Ce": {"effective_coordination_number": 4.69, "oxygen_bond_angstrom": 2.208, "share_of_its_oxygens_on_Si": 0.36, "share_of_its_oxygens_on_Hf": 0.44}, "Nb": {"effective_coordination_number": 5.07, "oxygen_bond_angstrom": 1.968, "share_of_its_oxygens_on_Si": 0.0, "share_of_its_oxygens_on_Hf": 0.64}}, "Si_O_Si_bridges": 44, "oxygens_on_one_Si": 9, "O_O_bonds": 0}, "structure_from_the_learned_potentials": {"cell_angstrom": [10.5, 10.5, 30.0], "elements": "O O O O O O O O O O Si O O Si O Si O Si Si Si O O Si O Si Si O O O O O O O O O Si Si Si Si O O O O Si Si Si Si O O O O O O Si O Si Si Si O Si Si O O O Si O O O O O O O Hf O O Hf O O O Hf Hf O Hf O Hf Hf Hf Hf O Hf O O Hf O O O Hf Hf Hf O O O O O O O O O O O O Hf Hf O Hf Hf O O O Hf O O Hf O O O O O Hf O O O O O O Hf O O Hf O O O O Hf O O O O Ce O O O O Nb O Ce O O O Ce O Nb O Ce Ce O O O Ce", "tags": "0000001010011001100101110011100000010111111100110101001010111010101111111112112222111122112121221122222111122212112212111111212121221221221122221111111111111111111111111", "positions_angstrom": [[5.554, 1.892, 6.392], [6.562, 4.452, 5.884], [10.26, 9.547, 7.83], [0.335, 1.472, 8.948], [4.855, 10.169, 7.757], [3.696, 0.195, 5.416], [6.072, 3.156, 14.394], [0.95, 10.071, 5.503], [0.607, 7.22, 10.293], [6.982, 8.707, 7.858], [5.445, 3.518, 6.686], [0.589, 8.49, 14.923], [6.943, 1.483, 10.144], [2.313, 3.588, 6.32], [0.058, 5.784, 8.095], [3.554, 7.083, 9.687], [4.444, 3.505, 10.653], [0.138, 5.9, 6.481], [1.889, 1.726, 8.552], [0.21, 7.488, 16.236], [4.656, 7.613, 8.662], [2.475, 6.356, 8.735], [0.029, 8.427, 13.411], [8.073, 3.714, 9.621], [2.177, 0.62, 5.876], [10.296, 10.442, 9.158], [7.007, 3.21, 12.068], [0.682, 2.855, 17.095], [9.222, 2.132, 11.563], [8.821, 9.131, 5.799], [3.919, 3.954, 6.228], [5.776, 3.847, 8.276], [0.394, 7.495, 6.131], [2.238, 0.575, 7.484], [6.264, 9.827, 5.616], [6.1, 0.368, 10.951], [7.304, 8.705, 6.244], [3.653, 2.183, 11.153], [1.03, 5.931, 9.361], [9.731, 7.033, 13.407], [8.976, 10.068, 10.107], [6.244, 5.426, 10.354], [2.989, 8.402, 10.428], [4.943, 4.928, 11.235], [7.601, 5.665, 6.326], [6.919, 4.729, 9.08], [8.506, 9.402, 11.544], [1.329, 8.127, 17.225], [7.612, 5.646, 7.949], [3.886, 6.096, 10.91], [9.173, 5.46, 5.88], [1.324, 8.532, 12.449], [2.057, 3.175, 7.867], [10.387, 9.056, 6.287], [0.946, 9.867, 10.157], [5.102, 0.3, 6.272], [6.762, 4.297, 13.345], [5.566, 8.991, 8.622], [1.202, 4.588, 10.218], [1.443, 8.512, 10.835], [7.882, 2.649, 10.812], [7.103, 7.134, 5.789], [5.206, 4.809, 12.812], [1.957, 2.213, 5.454], [8.651, 6.422, 12.334], [1.336, 4.87, 5.97], [5.792, 9.535, 10.109], [7.38, 5.836, 13.143], [9.729, 1.614, 15.114], [9.409, 5.221, 11.592], [2.806, 1.634, 9.873], [7.195, 10.302, 12.072], [2.978, 5.627, 16.843], [3.024, 9.749, 18.789], [10.216, 7.138, 19.051], [1.302, 7.3, 23.052], [6.835, 4.235, 19.322], [8.55, 2.91, 17.044], [8.301, 5.935, 24.528], [10.052, 4.635, 24.156], [4.804, 2.051, 23.055], [4.804, 5.932, 24.524], [10.191, 5.811, 20.504], [6.622, 0.511, 15.202], [1.187, 3.174, 19.209], [10.083, 0.337, 20.499], [6.55, 9.884, 24.154], [6.554, 4.639, 24.155], [5.006, 1.913, 16.949], [3.086, 0.616, 20.408], [6.55, 8.411, 22.762], [1.381, 7.102, 20.916], [1.301, 2.049, 23.056], [0.728, 5.949, 16.1], [1.3, 8.74, 24.577], [8.3, 0.682, 24.531], [6.577, 0.434, 20.488], [4.918, 3.166, 18.805], [10.05, 9.886, 24.155], [3.052, 3.161, 22.77], [10.052, 3.161, 22.768], [8.298, 8.741, 24.574], [4.805, 3.492, 24.581], [4.559, 4.661, 17.588], [1.266, 1.817, 20.883], [4.592, 4.556, 20.355], [3.047, 2.229, 19.049], [4.798, 0.682, 24.526], [10.052, 8.411, 22.765], [3.052, 8.412, 22.764], [4.744, 7.107, 20.899], [8.301, 7.299, 23.049], [2.974, 5.712, 20.377], [0.662, 3.945, 13.875], [4.801, 7.3, 23.05], [3.053, 4.635, 24.157], [8.345, 3.774, 14.129], [1.302, 5.931, 24.525], [8.233, 7.796, 11.459], [6.353, 5.867, 20.393], [9.757, 4.25, 19.358], [6.569, 1.691, 18.802], [1.399, 8.431, 19.251], [9.169, 7.679, 16.625], [8.302, 3.492, 24.581], [10.265, 9.666, 18.79], [10.049, 5.883, 22.569], [4.797, 9.798, 20.641], [8.302, 2.049, 23.056], [4.879, 1.8, 20.863], [1.301, 3.489, 24.584], [3.044, 0.634, 22.57], [1.344, 4.509, 20.829], [3.052, 5.884, 22.57], [10.047, 0.633, 22.571], [4.782, 8.501, 19.105], [4.801, 8.74, 24.578], [6.549, 0.634, 22.57], [8.288, 2.93, 18.996], [1.371, 9.826, 20.753], [1.298, 0.681, 24.529], [6.553, 5.884, 22.567], [6.554, 3.162, 22.767], [3.05, 9.887, 24.155], [2.092, 4.89, 18.554], [4.987, 9.517, 16.983], [3.18, 7.153, 18.867], [3.367, 0.585, 14.893], [0.417, 3.633, 11.914], [9.518, 9.61, 12.841], [6.506, 9.733, 18.779], [4.768, 1.025, 11.582], [2.947, 4.17, 15.472], [10.053, 1.059, 16.961], [8.334, 0.112, 17.188], [3.912, 2.588, 14.676], [3.49, 7.352, 15.918], [8.334, 9.746, 20.572], [10.069, 1.682, 18.94], [7.907, 1.622, 13.97], [2.731, 2.54, 12.423], [6.216, 0.467, 17.043], [1.052, 0.173, 16.606], [10.03, 4.018, 15.656], [2.902, 9.354, 16.011], [6.375, 7.16, 18.86], [8.267, 6.616, 20.842], [8.281, 1.84, 20.872], [8.421, 8.42, 18.583]]}, "structure_after_r2SCAN": {"cell_angstrom": [10.5, 10.5, 30.0], "elements": "O O O O O O O O O O Si O O Si O Si O Si Si Si O O Si O Si Si O O O O O O O O O Si Si Si Si O O O O Si Si Si Si O O O O O O Si O Si Si Si O Si Si O O O Si O O O O O O O Hf O O Hf O O O Hf Hf O Hf O Hf Hf Hf Hf O Hf O O Hf O O O Hf Hf Hf O O O O O O O O O O O O Hf Hf O Hf Hf O O O Hf O O Hf O O O O O Hf O O O O O O Hf O O Hf O O O O Hf O O O O Ce O O O O Nb O Ce O O O Ce O Nb O Ce Ce O O O Ce", "tags": "0000001010011001100101110011100000010111111100110101001010111010101111111112112222111122112121221122222111122212112212111111212121221221221122221111111111111111111111111", "positions_angstrom": [[5.554, 1.892, 6.392], [6.562, 4.452, 5.884], [10.26, 9.547, 7.83], [0.335, 1.472, 8.948], [4.855, 10.169, 7.757], [3.696, 0.195, 5.416], [6.165, 3.442, 14.489], [0.95, 10.071, 5.503], [0.596, 7.234, 10.25], [6.982, 8.707, 7.858], [5.445, 3.518, 6.686], [0.554, 8.915, 14.9], [6.884, 1.56, 10.158], [2.313, 3.588, 6.32], [0.058, 5.784, 8.095], [3.536, 7.104, 9.677], [4.416, 3.547, 10.616], [0.138, 5.9, 6.481], [1.889, 1.726, 8.552], [0.202, 8.063, 16.311], [4.656, 7.613, 8.662], [2.479, 6.335, 8.737], [-0.012, 8.617, 13.424], [8.092, 3.757, 9.656], [2.177, 0.62, 5.876], [10.296, 10.442, 9.158], [6.974, 3.308, 12.073], [0.714, 3.458, 17.121], [9.173, 2.19, 11.618], [8.821, 9.131, 5.799], [3.919, 3.954, 6.228], [5.776, 3.847, 8.276], [0.394, 7.495, 6.131], [2.238, 0.575, 7.484], [6.264, 9.827, 5.616], [6.049, 0.425, 10.953], [7.304, 8.705, 6.244], [3.609, 2.244, 11.14], [1.027, 5.929, 9.357], [9.614, 7.255, 13.546], [8.94, 10.17, 10.076], [6.227, 5.446, 10.338], [2.96, 8.422, 10.41], [4.914, 4.963, 11.199], [7.601, 5.665, 6.326], [6.919, 4.729, 9.08], [8.489, 9.552, 11.53], [1.312, 8.777, 17.255], [7.612, 5.646, 7.949], [3.869, 6.143, 10.922], [9.173, 5.46, 5.88], [1.261, 8.509, 12.439], [2.057, 3.175, 7.867], [10.387, 9.056, 6.287], [0.91, 9.875, 10.19], [5.102, 0.3, 6.272], [6.782, 4.456, 13.313], [5.566, 8.991, 8.622], [1.157, 4.603, 10.251], [1.417, 8.507, 10.829], [7.847, 2.692, 10.837], [7.103, 7.134, 5.789], [5.163, 4.844, 12.792], [1.957, 2.213, 5.454], [8.63, 6.61, 12.385], [1.336, 4.87, 5.97], [5.776, 9.586, 10.101], [7.291, 6.025, 13.094], [9.69, 2.03, 15.262], [9.434, 5.416, 11.687], [2.792, 1.637, 9.878], [7.16, 10.396, 12.071], [3.001, 6.196, 16.79], [3.023, 10.543, 18.857], [10.19, 8.008, 19.15], [1.305, 8.112, 23.098], [6.858, 5.022, 19.372], [8.575, 3.647, 17.066], [8.304, 6.746, 24.574], [10.055, 5.447, 24.202], [4.807, 2.863, 23.101], [4.807, 6.744, 24.57], [10.181, 6.616, 20.547], [6.66, 0.881, 15.311], [1.195, 3.966, 19.266], [10.096, 1.136, 20.556], [6.553, 10.696, 24.2], [6.558, 5.45, 24.201], [4.957, 2.504, 16.979], [3.084, 1.396, 20.462], [6.553, 9.223, 22.808], [1.381, 7.896, 20.956], [1.304, 2.861, 23.102], [0.674, 6.505, 16.193], [1.304, 9.552, 24.623], [8.303, 1.494, 24.577], [6.573, 1.257, 20.54], [4.931, 3.918, 18.86], [10.053, 10.698, 24.201], [3.056, 3.973, 22.816], [10.055, 3.973, 22.814], [8.302, 9.553, 24.62], [4.808, 4.303, 24.627], [4.612, 5.333, 17.548], [1.266, 2.62, 20.933], [4.594, 5.36, 20.34], [3.053, 3.001, 19.113], [4.801, 1.494, 24.573], [10.055, 9.223, 22.811], [3.055, 9.224, 22.811], [4.758, 7.893, 20.954], [8.304, 8.111, 23.095], [2.974, 6.508, 20.426], [0.768, 4.203, 13.941], [4.804, 8.112, 23.096], [3.056, 5.447, 24.203], [8.434, 4.004, 13.984], [1.306, 6.742, 24.571], [8.258, 7.942, 11.46], [6.369, 6.652, 20.438], [9.766, 5.061, 19.372], [6.577, 2.48, 18.817], [1.416, 9.214, 19.278], [9.169, 8.345, 16.705], [8.306, 4.304, 24.627], [10.345, 10.563, 18.718], [10.052, 6.694, 22.615], [4.787, 10.606, 20.725], [8.305, 2.861, 23.102], [4.902, 2.613, 20.898], [1.304, 4.301, 24.63], [3.047, 1.445, 22.616], [1.344, 5.309, 20.861], [3.055, 6.696, 22.616], [10.05, 1.445, 22.617], [4.769, 9.272, 19.21], [4.804, 9.552, 24.624], [6.552, 1.446, 22.616], [8.301, 3.716, 19.018], [1.348, 10.605, 20.802], [1.302, 1.493, 24.575], [6.556, 6.695, 22.613], [6.558, 3.974, 22.813], [3.053, 10.699, 24.201], [2.151, 5.633, 18.577], [4.957, 10.114, 17.088], [3.165, 7.967, 18.952], [3.495, 1.113, 14.818], [0.349, 3.762, 12.003], [9.528, 9.803, 12.791], [6.459, 10.527, 18.868], [4.716, 1.085, 11.584], [3.004, 4.772, 15.417], [10.166, 1.621, 17.143], [8.324, 0.808, 17.332], [3.882, 3.129, 14.585], [3.469, 7.921, 15.903], [8.362, 10.546, 20.561], [10.07, 2.492, 19.023], [7.99, 1.869, 14.023], [2.688, 2.695, 12.383], [6.174, 1.111, 17.118], [1.162, 0.824, 16.577], [10.024, 4.534, 15.635], [2.949, 9.94, 16.035], [6.396, 7.963, 18.929], [8.268, 7.398, 20.893], [8.269, 2.646, 20.912], [8.404, 9.223, 18.598]]}, "run_times": ["melt and quench of 2 cells with the learned potential PET-MAD, 64 runs (169 atoms): 2,095 to 5,695 s each on 4 vCPUs (AMD EPYC, Intel Xeon).", "r²SCAN relaxation, 127 runs (169 atoms): 546 to 6,864 s each on 16 vCPUs (AMD EPYC, Intel Xeon).", "HSE06 single point, 4 runs (169 atoms): 672 to 1,962 s each on 16 vCPUs (AMD EPYC, Intel Xeon).", "r²SCAN relaxation, with no result as it passed its time limit: 21,604 s on 16 vCPUs (Intel Xeon)."]}